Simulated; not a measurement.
{"formula": "K5AuP2", "space_group": "P6_3/mmc", "property": "point defect", "of": {"defect": "Sr on K's site", "site": ["K", "4f", "1/3", "2/3", 0.049]}, "method": {"name": "HSE06 supercell at one k-point, with the atoms held where r²SCAN+rVV10 left them after a search in PBEsol, and corrected for its size", "program": "VASP 6.6.1, with our DFT code for the band gap and the permittivities, and pydefect 0.10.1 for the correction"}, "notes": ["Charges from +1 to −1 were calculated, in a supercell of 48 atoms whose images lie 9.7 Å apart. There, at one mean-value k-point, away from Γ, VASP relaxed 13 defect structures with PBEsol, and then, with r²SCAN+rVV10, the best at each charge that the defect held. A relaxation stops, often at its first step in the second functional, once it is predicted to gain under 4 meV more in the first or 8 meV in the second, and that gain is counted. One that runs out of steps may have up to 50 meV left. The size correction (after Kumagai and Oba) uses a static permittivity of 7.5 to 19.8 by axis. Of three sites it is on the one that is lowest at a charge of +1, by 0.14 and 0.70 eV in PBEsol. Its other charges were started only there, and on another site its levels may differ.", "Only the nearest neighbours are listed, so longer bonds may be left out.", "A shallow level's depth isn't the hybrid's own, since the model takes its mass and permittivity from the study in r²SCAN."], "caution": "The crystal's structure or ground state is in some doubt; see the notes after the results.", "values": {"host_band_gap_eV": 1.23, "stable_charges": [1, 0], "transition_levels": [{"charges": "+1/0", "above_valence_band_eV": 1.19, "below_conduction_band_eV": 0.04, "kind": "shallow donor"}]}, "structure": {"cell": {"a": 5.597, "c": 18.645}, "sites": [["K", "2c", "1/3", "2/3", 0.25], ["K", "4e", 0, 0, 0.1466], ["K", "4f", "1/3", "2/3", 0.049], ["Au", "2d", "1/3", "2/3", 0.75], ["P", "4f", "1/3", "2/3", 0.6221]], "relaxed_in": "r²SCAN+rVV10", "starting_structure": "a measured one from the Crystallography Open Database"}, "ground_state": {"method": "r²SCAN+rVV10", "program": "our DFT code", "energy_above_hull_meV_per_atom": 0, "magnetic_order": "none"}, "notes_on_the_results": {"notes": ["VASP then ran HSE06 on two of the defect's structures and on the perfect cell, with the atoms held. Those are the states that were stable in r²SCAN or might become so, and the hybrid hasn't tested any other charge. The valence-band top is the perfect cell's highest level, moved by r²SCAN's step from its k-point to the true top, and the gap of 1.2 eV is HSE06's by our DFT code. These values leave out spin–orbit coupling, which hardly changes the ground state's gap.", "As the Fermi level rises through the gap, the defect's charge goes from +1 to 0. (+1/0) is shallow: no deeper state of its electron was found, and a hydrogen-like model with a calculated band mass of 0.32 free-electron masses binds it by roughly 0.041 eV. No negative state was found to be stable in the gap.", "Counting from the valence-band top, the study from r²SCAN+rVV10's energies, in the same gap, has (+1/0) shallow, about 0.041 eV from the conduction-band bottom by a hydrogen-like model.", "At a charge of +1, it has 4 P at 2.98 to 3.20 Å and 7 K at 3.70 to 3.88 Å, where K had 4 P at 3.19 to 3.51 Å and 7 K at 3.71 to 3.75 Å.", "The remaining notes are on the crystal's structure and ground state.", "At its size, the gap in r²SCAN+rVV10 is typically 20 to 40% too narrow, by our tests, and can be under half the real one."], "on_the_method": {"known_error": "Twenty donors' levels were 0.13 eV from measured ones on average, but the eight deeper than 0.1 eV were 0.3 off and the worst 1.2."}}, "run_times": {"this_property": ["Our DFT code, r²SCAN single point, 2 runs (16 atoms): 14 s (32 k-points) and 22 s (98 k-points) on 4 vCPUs (AMD EPYC).", "Our DFT code, r²SCAN single point with band energies (16 atoms, 72 k-points, bands at 47 k-points): 10 s on 16 vCPUs (AMD EPYC).", "Our DFT code, r²SCAN single point with band energies (16 atoms, 72 k-points, bands at 8 k-points): 22 s on 4 vCPUs (AMD EPYC).", "Our DFT code, HSE06 single point with band energies (16 atoms, 50 k-points, bands at 1 k-point): 73 s on 32 vCPUs (AMD EPYC).", "Our DFT code, r²SCAN single point with band energies (16 atoms, 54 k-points, bands at 4 k-points): 12 s on 4 vCPUs (AMD EPYC).", "Our DFT code, r²SCAN DFPT Γ-point phonons, permittivity and Born charges with their ground state (16 atoms, 72 k-points, further k-points of its own for the field's response): 91 s on 16 vCPUs (AMD EPYC).", "Our DFT code, r²SCAN DFPT Γ-point phonons with their ground state (16 atoms, 243 k-points): 1.7 min on 16 vCPUs (AMD EPYC).", "pydefect, finite-size charge corrections, 14 runs: 2 to 4 s each on 4 vCPUs, summing to 37 s.", "Its runs, timed or not, include those on the perfect crystal, and the semilocal search for the defect's structures."]}}